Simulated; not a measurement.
{"formula": "Zr4CuAl", "space_group": "P4/mcc", "property": "plasma frequency and Fermi velocity", "method": {"name": "r²SCAN", "program": "The DFT code and BoltzTraP2 26.3.1", "known_error": "In our tests on 28 metals, its plasma frequencies missed the measured ones by 13% in the median and were mostly too high, most of all in the magnets Fe and FeSn, at 1.7 and 2.6 times the measured."}, "notes": ["BoltzTraP2 interpolated the bands from 567 irreducible k-points. The sums over the Fermi surface are at 300 K, without spin–orbit coupling. The plasma frequency is Drude's, unscreened. All electrons are taken to have one mean free path λ, which isn't calculated. Correlations that make electrons heavier are left out.", "These are the figures of the magnetic order that is given, and can change much with that order."], "caution": "The crystal's structure or ground state is in some doubt; see the notes after the results.", "structure": {"cell": {"a": 6.813, "c": 5.18}, "sites": [["Zr", "8m", 0.1498, 0.3413, 0], ["Cu", "2a", 0, 0, 0.25], ["Al", "2c", 0.5, 0.5, 0.25]], "relaxed_in": "r²SCAN", "starting_structure": "a calculated one from the Alexandria database"}, "values": {"plasma_frequency_eV": 2.84, "rms_fermi_velocity_1e5_m_per_s": 2.24, "resistivity_times_mean_free_path_1e-16_ohm_m2": 15.3, "lowest_plasma_frequency_eV": 2.41, "highest_plasma_frequency_eV": 3.55, "resistivity_times_mean_free_path_along_best_axis_1e-16_ohm_m2": 10.5, "resistivity_times_mean_free_path_along_worst_axis_1e-16_ohm_m2": 19.8, "spin_polarisation_of_current_percent": 7}, "ground_state": {"method": "r²SCAN", "program": "dft", "energy_above_hull_meV_per_atom": 51, "magnetic_order": "ferromagnetic", "kind_of_order_is_decided_in_this_method": false}, "notes_on_the_results": {"notes": ["The plasma frequency is 2.41 eV in the ab plane and 3.55 along c, with a root mean square of 2.84.", "The resistivity times λ is 19.8 × 10⁻¹⁶ Ω m² in the ab plane and 10.5 along c, with a harmonic mean of 15.3.", "The mean plasma frequency is 2.08 eV for the majority spin and 1.94 eV for the minority spin, which add in squares. In these sums the two spins have 0.60 and 0.63 states per eV and atom, with root-mean-square velocities of 2.35 and 2.13 × 10⁵ m/s. With one relaxation time, the current's spin polarisation is 7%, in favour of the majority spin.", "The remaining notes are on the crystal's structure and ground state.", "Another structure of this formula, one from Alexandria in space group I422, lies 23 meV per atom below the crystal.", "The magnetic order is undecided, since the lowest states are too close to rank with confidence. DFT often gives a metal weak moments that the real one lacks, so this one's may not be real."]}, "run_times": {"this_property": ["r²SCAN single point with band energies, 7 runs (12 atoms, 350 k-points, spin-polarised): from 25 s (bands at 42 k-points) to 1.8 min (bands at 567 k-points) on 16 vCPUs (Intel Xeon), summing to 7.1 min.", "BoltzTraP2, band interpolation and Boltzmann transport, 4 runs (12 atoms, 24 bands): from 4 s (42 irreducible k-points) to 9 s (567 irreducible k-points) on 4 vCPUs (AMD EPYC), summing to 21 s.", "Together these used 1.9 vCPU-hours."]}}